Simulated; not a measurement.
{"formula": "NaCo2(SeO4)2(OH)·H2O", "space_group": "Cm", "property": "magnetic ground state among collinear orders", "method": {"name": "r²SCAN+U (U = 2.3 eV on Co)", "program": "dft", "known_error": "On oxides and halides with a U in our tests, it told rightly whether a magnet has a net moment or is an antiferromagnet in 158 of 184, missed measured ordered moments by 0.3 μB on average, and gave an order to 10 of 11 that really have none. Its competing phases and elements may have used any of our builds. Put on one zero, their energies agreed within 0.13 meV per atom in nine of ten, but about one magnetic run in fifty ended in another state."}, "notes": ["The moments are spins alone, and a site's is that within a sphere whose radius is about 0.4 of its atom's shortest bond.", "In our tests on oxides, the gap in r²SCAN with a U missed measured ones by 0.5 eV on average, and was about as often too wide as too narrow."], "caution": "Some of these results are doubtful; see the notes after them.", "values": {"magnetic_order": "antiferromagnetic", "kind_of_order_is_decided_in_this_method": true, "net_moment_μB_per_formula_unit": 0.0, "site_moments_μB": {"Co": [2.59, -2.59]}, "list_of_orders": [{"order": "the ground state's order (spins opposed in all of the Co–Co pairs at 3.16 Å, all at 3.23 Å, none at 4.45 Å and all at 6.95 Å)", "energy_meV_per_magnetic_atom": -2.8}, {"order": "spins opposed in all of the Co–Co pairs at 3.16 Å, all at 3.23 Å, none at 4.45 Å and none at 6.95 Å", "energy_meV_per_magnetic_atom": -2.8}, {"order": "spins opposed in all of the Co–Co pairs at 3.16 Å, none at 3.23 Å, half at 4.45 Å and half at 6.95 Å", "energy_meV_per_magnetic_atom": -1.9}, {"order": "spins opposed in all of the Co–Co pairs at 3.16 Å, all at 3.23 Å, all at 4.45 Å and all at 6.95 Å", "energy_meV_per_magnetic_atom": -1.7}, {"order": "parallel spins", "energy_meV_per_magnetic_atom": 0}]}, "structure": {"cell": {"a": 8.902, "b": 6.393, "c": 7.54, "beta": 114.96}, "sites": [["Na", "2a", -0.0005, 0, -0.0016], ["Co", "4b", 0.2475, 0.2471, 0.5017], ["H", "2a", 0.1824, 0, 0.7195], ["H", "2a", 0.8096, 0, 0.2727], ["H", "2a", 0.9807, 0, 0.4855], ["Se", "2a", 0.4112, 0, 0.2041], ["Se", "2a", 0.5885, 0, 0.7957], ["O", "2a", 0.149, 0, 0.5788], ["O", "2a", 0.2651, 0, 0.9845], ["O", "2a", 0.3178, 0, 0.3568], ["O", "2a", 0.6852, 0, 0.6461], ["O", "2a", 0.734, 0, 0.0163], ["O", "2a", 0.8462, 0, 0.4149], ["O", "4b", 0.028, 0.2877, 0.2472], ["O", "4b", 0.4725, 0.2127, 0.7512]], "relaxed_in": "r²SCAN+U (U = 2.3 eV on Co)", "starting_structure": "a calculated one from the Materials Project"}, "ground_state": {"method": "r²SCAN+U", "program": "dft", "energy_above_hull_meV_per_atom": 0}, "notes_on_the_results": {"notes": ["By their coarse meshes of k-points, the list's energies can be several meV off.", "Spins are opposed in all of the Co–Co pairs at 3.16 Å and in all at 3.23 Å.", "This is the lowest state found from 11 collinear starts. The list's distances and energies, per Co, are from rougher runs with fewer k-points, on the structure relaxed from parallel spins. With the two compared states relaxed and with the full k-points, this state lies 2.9 meV per Co below parallel spins. The list leaves out further states, from −1.6 up.", "The electrons with a U may settle in several states, and this is the lowest that a search found in this cell."]}}